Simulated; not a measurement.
{"formula": "CuMnO3", "space_group": "P-1", "property": "electronic permittivity and Born charges", "method": {"name": "HSE06 perturbation theory, with the ions held, on the structure from r²SCAN+U (U = 1.7 eV on Mn), in its magnetic order", "program": "dft", "known_error": "In our tests of HSE06 on 15 magnetic insulators, beside four in which it gave no value or didn't finish, the electronic permittivity was typically 6% from the measured one, and no crystal's mean error was much over 10%, except in two compounds of Eu, whose values were 20 and 51% too high."}, "notes": ["The indices and the reflectance, at normal incidence, hold well below the gap and above the vibrations, and the polarisability is by Clausius and Mossotti's relation. A single permittivity is a mean over directions, and the single index and the reflectance follow from the mean electronic permittivity. The principal indices are listed lowest first, and the birefringence is their spread.", "Tensors have x along a and y in the plane of a and b, and a Born tensor is that of the atom at its site's listed position, with a row for each direction of the field. An element's sites are numbered in the structure's order.", "The structure's stability wasn't tested in HSE06.", "The remaining notes are on the crystal's structure and ground state.", "r²SCAN binds monovalent Cu in oxides too weakly against divalent Cu and the metal, by about 0.1 eV for each Cu atom in our test against measurement. So it makes Cu₂O unstable against CuO and Cu, though the real one is stable.", "r²SCAN+U can choose the wrong magnetic order, or give one to a crystal that really has none."], "caution": "Some of these results are doubtful; see the notes after them.", "values": {"electronic_permittivity": 6.66, "refractive_index": 2.58, "principal_refractive_indices": [2.501, 2.553, 2.684], "birefringence": 0.184, "reflectance_below_the_gap": 0.195, "electronic_polarisability_Å3_per_formula_unit": 7.56, "electronic_permittivity_tensor": [[6.91, 0.33, 0.06], [0.33, 6.8, 0.1], [0.06, 0.1, 6.27]], "born_charges_e": [{"site": "Cu", "mean": 2.39, "tensor": [[2.29, 0.52, 0.09], [0.04, 1.87, -0.03], [-0.16, 0.09, 3.02]]}, {"site": "Mn", "mean": 4.23, "tensor": [[4.72, -0.16, 0.07], [0.29, 5.03, 0.16], [0.31, -0.03, 2.96]]}, {"site": "O1", "mean": -2.22, "tensor": [[-2.72, 0.48, -0.19], [0.51, -1.85, -0.86], [-0.13, -0.65, -2.08]]}, {"site": "O2", "mean": -2.28, "tensor": [[-2.7, -0.75, -0.78], [-0.73, -2.0, 0.51], [-0.88, 0.29, -2.15]]}, {"site": "O3", "mean": -2.13, "tensor": [[-1.59, -0.08, 0.81], [-0.1, -3.04, 0.22], [0.85, 0.3, -1.75]]}]}, "structure": {"cell": {"a": 4.806, "b": 4.93, "c": 5.175, "alpha": 65.58, "beta": 88.4, "gamma": 62.39}, "sites": [["Cu", "2i", 0.141, 0.2243, 0.4364], ["Mn", "2i", 0.3421, 0.8131, 0.0248], ["O", "2i", 0.0477, 0.002, 0.2417], ["O", "2i", 0.2947, 0.255, 0.7754], ["O", "2i", 0.4185, 0.3628, 0.2213]], "relaxed_in": "r²SCAN+U (U = 1.7 eV on Mn)", "starting_structure": "a calculated one from the Materials Project"}, "ground_state": {"method": "r²SCAN+U", "program": "dft", "energy_above_hull_meV_per_atom": 11, "magnetic_order": "ferrimagnetic"}, "notes_on_the_results": {"notes": ["Where the gap without exact exchange is narrow or closed, as it is here, HSE06's electronic permittivity can be far off.", "The remaining notes are on the crystal's structure and ground state.", "The crystal's relaxation began in space group R-3 with 10 atoms in the primitive cell, and didn't keep that symmetry.", "The gap depends on the magnetic order: on the k-points of the final runs in r²SCAN+U, an order with opposed spins at +17.7 meV per Cu or Mn atom has a gap about 0.5 eV wider than the given order's.", "The crystal has moments on Cu, which has no U, and in our tests on such compounds so narrow a gap in r²SCAN+U was typically a seventh of HSE06's."]}, "run_times": {"this_property": ["HSE06 single point (10 atoms, 96 k-points, spin-polarised): 3.2 min on 16 vCPUs (AMD EPYC).", "HSE06 DFPT permittivity and Born charges with their ground state (10 atoms, 96 k-points, further k-points of its own for the field's response, spin-polarised): 8.4 min on 16 vCPUs (Intel Xeon).", "Together these used 3.1 vCPU-hours."]}}